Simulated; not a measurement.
{"formula": "InVF6", "space_group": "Fm-3m", "property": "band gap and magnetic moments under pressure", "method": {"name": "r²SCAN+U (U = 1 eV on V), from cells of slightly less and more volume with the shape and atoms relaxed, at 0 K", "program": "dft", "known_error": "In our tests of r²SCAN on nine mostly stiff crystals without moments, the gap's dE/d ln V was on average 1.0 eV from the measured one and its dE/dP 7 meV per GPa, though a soft crystal's error per GPa can be many times that, and those tests say nothing of a magnet's slopes."}, "notes": ["The remaining notes are on the crystal's structure and ground state.", "In our tests on five chlorides and bromides, the gap in r²SCAN with a U was up to 1.5 eV too narrow. We have tested no fluoride, whose gap may be several eV too narrow.", "r²SCAN+U can choose the wrong magnetic order, or give one to a crystal that really has none."], "caution": "Some of these results are doubtful; see the notes after them.", "values": {"gap_slope_with_pressure_meV_per_GPa": -7.7, "gap_slope_with_log_volume_eV": 0.82, "least_direct_gap_slope_with_log_volume_eV": 0.52, "log_moment_slope_with_log_volume": 0.04, "hydrostatic_bulk_modulus_GPa": 105}, "structure": {"cell": {"a": 8.011}, "sites": [["In", "4a", 0, 0, 0], ["V", "4b", 0.5, 0.5, 0.5], ["F", "24e", 0.258, 0, 0]], "relaxed_in": "r²SCAN+U (U = 1 eV on V)", "starting_structure": "a calculated one from the Alexandria database"}, "ground_state": {"method": "r²SCAN+U", "program": "dft", "energy_above_hull_meV_per_atom": 24, "band_gap_eV": 1.82, "magnetic_order": "ferromagnetic", "kind_of_order_is_decided_in_this_method": false}, "notes_on_the_results": {"notes": ["With 2% less and more volume (steps of 0.02 in ln V), and the shape and atoms relaxed, in the same magnetic order, the pressure changes by +2.20 and −2.01 GPa, which is a bulk modulus of 105 GPa.", "The r²SCAN+U gap changes by −17 meV when squeezed and by +16 meV when stretched, so dE/d ln V is 0.82 eV and dE/dP is −7.7 meV per GPa.", "The least direct gap changes by −11 meV when squeezed and by +10 meV when stretched, so its dE/d ln V is 0.52 eV and its dE/dP is −5.0 meV per GPa.", "The integral of the spin density's size, which is 0.26 μB per atom, changes by −0.08% when squeezed and by +0.09% when stretched, so d ln m/d ln V is 0.04. The net moment doesn't change.", "A small strain leads to a lower energy, so the structure may be unstable, and these results are for it with its symmetry kept.", "A slope of under 1 eV in the volume is within the method's error, so even its sign is unsure.", "The remaining notes are on the crystal's structure and ground state.", "The magnetic order is undecided, since the lowest states are too close to rank with confidence.", "The gap depends on the order: in r²SCAN+U and on the same k-points, another state, with opposed spins and no net moment, has a gap that is 0.10 eV wider."]}, "run_times": {"this_property": ["r²SCAN+U relaxation in a fixed cell, 5 runs (8 atoms, 7×7×7 k-mesh, spin-polarised): from 9 s (1 step) to 18 s (3 steps) on 16 vCPUs (AMD EPYC), summing to 56 s.", "r²SCAN+U single point with band energies, 3 runs (8 atoms, 7×7×7 k-mesh, bands at 37 k-points, spin-polarised): 15 to 17 s each on 4 vCPUs (AMD EPYC), summing to 48 s.", "Together these used 18 vCPU-minutes."]}}